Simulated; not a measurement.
{"material": "amorphous SiO₂/largely crystalline HfO₂ with an oxide layer of 75% Ta and 25% Zr", "family": "dipole layers between amorphous silica and largely crystalline hafnia", "design": {"dopant": "Zr", "codopant": "Ta", "share": 75}, "added_cations_1e14_per_cm2": {"Ta": 5.44, "Zr": 1.81}, "method": "Learned potentials made this structure. NEP89 quenched the two films, and PET-MAD relaxed them, and then, with every mass set to 25 u, melted the middle of the stack at 5000 K, held it at 3200 K for 4.5 ps, cooled it to 1400 K in 9 ps and then to 100 K, and relaxed it. r²SCAN at 500 eV (PAW, Γ point, dipole correction) then relaxed it for up to 12 steps, towards 0.12 eV/Å. Atoms tagged 0 stayed where the potentials put them, and those tagged 2 moved as one body. The undoped stacks' and crystalline oxides' values were calculated beforehand in the DFT code, with the same PAW files. A threshold shift is the vacuum step of a blank, which is the same stack with a layer of HfO₂, less this stack's.", "check_against_measurements": "This method missed its check: for six elements, differences between mean shifts were 0.32 V off, where 0.25 was allowed and predicting no change gives 0.44. That supports a large change's direction, and not its size. The other quantities are unchecked. No measured shift was compared for Zr.", "limits": "There is no silicon channel, gate metal or fixed charge, and the layer was put at the interface by hand. The potentials have no explicit long-range electrostatics. PET-MAD's energies favour large dipoles more than r²SCAN's do, so it probably exaggerates differences between layers. The slab's free faces can set its gap. The melt's height is fixed by an assumed volume for each oxide, which the added thickness mostly repeats.", "note": "This is one small glass. Its step scatters from glass to glass by 0.6 to 1.2 V, depending on the layer, so only the mean of many is a prediction. A state's shares are as the DFT code divides it among the atoms, and another division would give other shares.", "zero_of_the_shifts": "The blank only adds HfO₂ to HfO₂, which should shift nothing, yet its vacuum step lies 0.26 ± 0.05 V from that of the stack with no layer, for an unknown cause. So the zero of these shifts is unsure by about that much, and those from the blank were mostly more negative than the measured ones. This layer's mean shift is negative from the blank and positive from the stack with no layer, so the calculation doesn't show which way it moves a threshold.", "threshold_shift_of_all_cells_V": {"mean": -0.092, "standard_error": 0.071, "cells": 126, "mean_from_the_stack_with_no_layer": 0.18}, "r2SCAN": {"vacuum_step_hafnia_less_silica_eV": -1.181, "slab_gap_eV": 3.813, "highest_filled_state_shares": {"O": 0.94, "Si": 0.0, "Hf": 0.05, "Zr": 0.0, "Ta": 0.01}, "lowest_empty_state_shares": {"O": 0.34, "Si": 0.0, "Hf": 0.07, "Zr": 0.08, "Ta": 0.51}, "threshold_shift_V": 0.205, "largest_force_left_eV_per_angstrom": 0.073, "dopants": {"Ta": {"effective_coordination_number": 4.94, "oxygen_bond_angstrom": 1.938, "share_of_its_oxygens_on_Si": 0.0, "share_of_its_oxygens_on_Hf": 0.7}, "Zr": {"effective_coordination_number": 4.4, "oxygen_bond_angstrom": 2.033, "share_of_its_oxygens_on_Si": 0.33, "share_of_its_oxygens_on_Hf": 0.22}}, "Si_O_Si_bridges": 46, "oxygens_on_one_Si": 4, "O_O_bonds": 0}, "structure_from_the_learned_potentials": {"cell_angstrom": [10.5, 10.5, 30.0], "elements": "O O O O O O Si O Si Si Si O O O O O Si Si Si O O O O O O Si Si Si O O O Si O O O O Si O O O O Si O O O O Si Si O O Si Si O O Si O O O O O Si Si Si Si O O O Si O O O Si O O Hf O O Hf O Hf O O O Hf O Hf O O O O Hf O Hf Hf Hf Hf O O O O O O Hf O O O Hf O Hf O O O O Hf O O Hf Hf O O O Hf O O Hf O Hf O O O Hf Hf O O O Hf Hf O O O O Hf O O O O O O O O O Zr Ta Ta Ta O O Ta O O O Zr O O O Ta O O O O Ta", "tags": "101110011011010001010010011000100001011110010000100011110011111001010101211122122221221112212111211211222111121122221212211221122111221221112221111111111111111111111111111", "positions_angstrom": [[7.932, 2.546, 10.072], [5.072, 6.774, 6.598], [5.585, 6.197, 10.143], [8.575, 4.298, 11.979], [1.553, 8.404, 11.906], [7.881, 7.636, 6.261], [1.552, 8.604, 6.603], [5.3, 8.756, 10.594], [4.102, 5.52, 9.941], [4.148, 9.952, 6.436], [8.071, 9.469, 11.305], [3.061, 6.346, 10.918], [2.979, 3.093, 6.505], [3.668, 2.291, 12.479], [3.766, 5.393, 8.328], [9.77, 1.144, 8.692], [4.413, 2.364, 6.736], [5.266, 9.033, 12.202], [8.202, 1.289, 9.096], [4.128, 4.021, 10.541], [1.189, 4.68, 8.087], [5.832, 3.13, 6.428], [1.648, 0.451, 12.198], [2.469, 7.542, 7.468], [9.342, 5.638, 5.54], [1.56, 6.935, 11.232], [3.254, 0.792, 11.983], [9.357, 4.074, 5.986], [6.7, 7.83, 8.452], [0.802, 9.751, 7.467], [0.968, 6.912, 9.739], [0.252, 5.694, 8.948], [4.373, 0.968, 5.888], [9.897, 6.681, 7.947], [2.63, 5.498, 6.005], [7.733, 7.933, 10.809], [3.447, 0.871, 8.89], [8.221, 1.726, 12.609], [0.642, 9.857, 10.013], [6.158, 3.106, 11.946], [0.442, 3.978, 13.018], [7.42, 2.819, 6.708], [1.883, 1.278, 8.706], [4.586, 4.864, 12.989], [0.444, 3.66, 5.898], [4.423, 2.023, 8.325], [1.805, 4.212, 6.63], [0.62, 0.262, 8.706], [6.834, 9.697, 12.461], [3.784, 10.035, 8.028], [9.432, 7.019, 6.407], [6.34, 7.835, 6.875], [4.18, 10.131, 12.662], [10.243, 4.674, 10.133], [6.325, 7.636, 9.992], [2.565, 6.348, 13.642], [8.34, 2.939, 5.3], [7.462, 1.465, 7.642], [4.951, 7.604, 12.882], [3.692, 0.666, 10.443], [4.616, 3.564, 12.029], [10.152, 4.696, 11.779], [4.2, 6.327, 13.616], [3.541, 6.37, 7.053], [8.438, 3.956, 7.384], [7.854, 10.454, 10.013], [2.795, 9.296, 5.73], [7.733, 2.936, 11.647], [5.598, 9.187, 6.31], [9.572, 9.619, 11.989], [0.24, 7.899, 5.864], [0.694, 9.743, 11.603], [7.802, 3.116, 22.682], [0.982, 3.135, 18.892], [4.977, 4.714, 19.433], [9.004, 8.293, 21.03], [7.802, 10.118, 22.682], [3.964, 1.363, 23.179], [6.003, 6.556, 19.36], [1.298, 6.612, 24.274], [7.846, 1.365, 24.639], [10.33, 6.614, 22.88], [10.329, 3.114, 22.882], [7.64, 3.169, 20.558], [2.593, 4.862, 24.65], [1.299, 3.112, 24.274], [3.633, 10.054, 19.018], [3.66, 1.321, 20.974], [8.464, 9.792, 14.908], [7.846, 4.864, 24.637], [6.553, 3.111, 24.268], [6.147, 10.167, 19.065], [9.216, 4.863, 23.166], [2.216, 3.15, 20.525], [3.677, 6.452, 16.823], [7.53, 10.192, 20.596], [0.152, 1.362, 24.695], [3.68, 4.889, 21.088], [0.522, 9.686, 15.626], [5.406, 1.361, 24.7], [7.884, 4.873, 17.075], [4.67, 6.444, 15.132], [1.299, 10.111, 24.275], [0.152, 4.864, 24.696], [2.552, 6.616, 22.693], [1.2, 8.053, 20.314], [1.574, 3.095, 16.922], [6.381, 4.788, 20.939], [5.001, 1.406, 19.315], [10.328, 10.112, 22.883], [2.167, 5.17, 16.281], [1.175, 1.312, 20.646], [5.077, 10.112, 22.887], [6.552, 6.611, 24.268], [2.593, 1.366, 24.651], [5.405, 8.361, 24.7], [5.053, 8.506, 19.36], [9.216, 1.363, 23.167], [9.013, 1.451, 20.972], [2.551, 3.117, 22.691], [7.803, 6.616, 22.681], [7.573, 6.527, 20.683], [5.366, 7.84, 17.411], [2.594, 8.365, 24.648], [3.965, 8.362, 23.177], [3.66, 8.32, 21.008], [9.964, 8.455, 19.213], [5.406, 4.862, 24.699], [7.845, 8.364, 24.636], [7.927, 2.294, 15.605], [2.332, 10.098, 20.496], [10.221, 1.401, 19.183], [0.151, 8.361, 24.696], [5.077, 3.112, 22.887], [6.464, 8.439, 20.856], [6.553, 10.111, 24.269], [9.216, 8.362, 23.166], [1.235, 5.085, 20.614], [2.539, 8.106, 17.088], [6.45, 1.398, 20.846], [5.077, 6.611, 22.885], [3.964, 4.862, 23.178], [2.551, 10.118, 22.692], [3.582, 3.167, 19.064], [8.702, 2.814, 18.746], [7.822, 7.493, 16.131], [5.066, 1.479, 17.27], [2.997, 2.828, 15.405], [6.143, 3.116, 19.11], [3.368, 6.374, 19.027], [5.556, 1.154, 14.529], [0.995, 5.386, 14.434], [8.888, 3.268, 16.824], [1.901, 9.832, 16.845], [9.503, 8.338, 15.625], [0.376, 6.167, 12.102], [0.938, 10.055, 18.735], [4.093, 1.344, 15.743], [2.366, 1.222, 17.198], [10.236, 6.936, 14.641], [8.862, 4.889, 21.015], [7.476, 0.86, 14.235], [10.202, 7.978, 17.313], [10.312, 1.86, 17.092], [8.935, 10.172, 19.081], [6.9, 6.534, 17.462], [3.306, 10.131, 15.54], [8.313, 7.061, 18.793], [10.421, 4.062, 15.936], [5.274, 5.245, 17.425], [2.352, 6.515, 20.637]]}, "structure_after_r2SCAN": {"cell_angstrom": [10.5, 10.5, 30.0], "elements": "O O O O O O Si O Si Si Si O O O O O Si Si Si O O O O O O Si Si Si O O O Si O O O O Si O O O O Si O O O O Si Si O O Si Si O O Si O O O O O Si Si Si Si O O O Si O O O Si O O Hf O O Hf O Hf O O O Hf O Hf O O O O Hf O Hf Hf Hf Hf O O O O O O Hf O O O Hf O Hf O O O O Hf O O Hf Hf O O O Hf O O Hf O Hf O O O Hf Hf O O O Hf Hf O O O O Hf O O O O O O O O O Zr Ta Ta Ta O O Ta O O O Zr O O O Ta O O O O Ta", "tags": "101110011011010001010010011000100001011110010000100011110011111001010101211122122221221112212111211211222111121122221212211221122111221221112221111111111111111111111111111", "positions_angstrom": [[7.958, 2.533, 10.088], [5.072, 6.774, 6.598], [5.595, 6.177, 10.13], [8.654, 4.231, 12.032], [1.58, 8.376, 11.891], [7.881, 7.636, 6.261], [1.552, 8.604, 6.603], [5.313, 8.728, 10.608], [4.116, 5.493, 9.939], [4.148, 9.952, 6.436], [8.098, 9.429, 11.26], [3.059, 6.292, 10.919], [2.979, 3.093, 6.505], [3.717, 2.267, 12.455], [3.766, 5.393, 8.328], [9.77, 1.144, 8.692], [4.413, 2.364, 6.736], [5.292, 9.005, 12.217], [8.202, 1.289, 9.096], [4.187, 3.984, 10.512], [1.189, 4.68, 8.087], [5.832, 3.13, 6.428], [1.674, 0.43, 12.194], [2.469, 7.542, 7.468], [9.342, 5.638, 5.54], [1.564, 6.909, 11.212], [3.278, 0.77, 11.977], [9.357, 4.074, 5.986], [6.7, 7.83, 8.452], [0.802, 9.751, 7.467], [0.983, 6.912, 9.715], [0.252, 5.694, 8.948], [4.373, 0.968, 5.888], [9.897, 6.681, 7.947], [2.63, 5.498, 6.005], [7.757, 7.894, 10.775], [3.447, 0.871, 8.89], [8.289, 1.656, 12.612], [0.675, 9.849, 10.004], [6.216, 3.044, 11.953], [0.6, 3.904, 12.927], [7.42, 2.819, 6.708], [1.883, 1.278, 8.706], [4.676, 4.834, 12.93], [0.444, 3.66, 5.898], [4.423, 2.023, 8.325], [1.805, 4.212, 6.63], [0.62, 0.262, 8.706], [6.88, 9.641, 12.437], [3.784, 10.035, 8.028], [9.432, 7.019, 6.407], [6.34, 7.835, 6.875], [4.199, 10.107, 12.659], [10.243, 4.669, 10.125], [6.332, 7.612, 9.99], [2.679, 6.226, 13.736], [8.34, 2.939, 5.3], [7.462, 1.465, 7.642], [4.983, 7.581, 12.912], [3.706, 0.636, 10.434], [4.682, 3.522, 11.996], [10.216, 4.668, 11.778], [4.308, 6.258, 13.636], [3.541, 6.37, 7.053], [8.438, 3.956, 7.384], [7.858, 10.433, 9.988], [2.795, 9.296, 5.73], [7.795, 2.883, 11.679], [5.598, 9.187, 6.31], [9.594, 9.587, 11.947], [0.24, 7.899, 5.864], [0.726, 9.719, 11.593], [8.207, 2.768, 22.705], [1.405, 2.759, 18.872], [5.38, 4.363, 19.427], [9.406, 7.956, 21.048], [8.206, 9.769, 22.706], [4.368, 1.014, 23.202], [6.461, 6.203, 19.347], [1.703, 6.263, 24.297], [8.25, 1.016, 24.662], [10.735, 6.265, 22.903], [10.734, 2.765, 22.905], [8.024, 2.82, 20.583], [2.998, 4.514, 24.673], [1.703, 2.763, 24.298], [4.051, 9.716, 19.1], [4.055, 0.976, 21.01], [8.7, 9.504, 14.757], [8.25, 4.516, 24.66], [6.957, 2.763, 24.292], [6.559, 9.817, 19.083], [9.62, 4.514, 23.19], [2.618, 2.802, 20.548], [3.994, 6.113, 16.847], [7.916, 9.841, 20.625], [0.557, 1.014, 24.718], [4.103, 4.549, 21.105], [0.877, 9.336, 15.298], [5.811, 1.013, 24.723], [8.235, 4.555, 17.052], [4.892, 6.272, 15.116], [1.703, 9.763, 24.298], [0.556, 4.515, 24.719], [2.957, 6.267, 22.716], [1.584, 7.659, 20.314], [1.869, 2.691, 16.892], [6.785, 4.45, 20.933], [5.392, 1.048, 19.354], [10.733, 9.763, 22.907], [2.48, 4.797, 16.289], [1.568, 0.983, 20.68], [5.481, 9.764, 22.91], [6.957, 6.262, 24.291], [2.998, 1.017, 24.674], [5.81, 8.012, 24.723], [5.445, 8.164, 19.383], [9.62, 1.014, 23.19], [9.409, 1.122, 20.996], [2.955, 2.768, 22.715], [8.208, 6.267, 22.705], [8.018, 6.172, 20.693], [5.706, 7.497, 17.443], [2.998, 8.016, 24.672], [4.37, 8.013, 23.2], [4.053, 7.943, 21.029], [10.353, 8.123, 19.235], [5.81, 4.513, 24.723], [8.249, 8.015, 24.66], [8.196, 1.924, 15.67], [2.726, 9.76, 20.527], [10.61, 1.055, 19.222], [0.556, 8.012, 24.72], [5.481, 2.763, 22.91], [6.858, 8.077, 20.869], [6.957, 9.762, 24.292], [9.621, 8.013, 23.19], [1.646, 4.715, 20.631], [2.773, 7.703, 17.15], [6.84, 1.054, 20.881], [5.482, 6.263, 22.908], [4.368, 4.513, 23.202], [2.955, 9.77, 22.716], [3.999, 2.807, 19.113], [9.099, 2.501, 18.78], [8.172, 7.274, 16.211], [5.333, 1.066, 17.314], [3.304, 2.388, 15.423], [6.546, 2.76, 19.105], [3.773, 6.017, 19.044], [5.778, 0.761, 14.576], [1.22, 5.096, 14.506], [9.193, 2.905, 16.854], [2.038, 9.376, 16.785], [9.782, 8.138, 15.524], [0.392, 6.151, 12.076], [1.328, 9.718, 18.812], [4.323, 0.859, 15.824], [2.592, 0.754, 17.153], [10.419, 6.577, 14.718], [9.27, 4.54, 21.033], [7.678, 0.619, 14.203], [10.587, 8.065, 17.237], [10.612, 1.477, 17.106], [9.328, 9.836, 19.137], [7.273, 6.215, 17.476], [3.578, 9.623, 15.61], [8.785, 6.713, 18.781], [10.721, 3.674, 15.927], [5.63, 4.928, 17.406], [2.762, 6.156, 20.668]]}, "run_times": ["melt and quench of 2 cells with the learned potential PET-MAD, 64 runs (171 atoms): 2,105 to 7,622 s each on 4 vCPUs (AMD EPYC, Intel Xeon).", "r²SCAN relaxation, 127 runs (171 atoms): 131 to 678 s each on 16 vCPUs (AMD EPYC, Intel Xeon).", "HSE06 single point, 4 runs (171 atoms): 549 to 724 s each on 16 vCPUs (AMD EPYC)."]}